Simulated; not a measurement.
{"formula": "ScMgPdAu", "space_group": "F-43m", "property": "Mössbauer parameters", "of": {"nucleus": "197Au"}, "method": {"name": "r²SCAN", "program": "dft", "known_error": "In our tests on ten salts, and no alloy, its splittings missed the measured ones by 0.4 mm/s on average, and by as much where they were small."}, "notes": ["The parameters are for atoms at rest. They are calculated with harder PAW data than usual. Velocities are for the γ ray of 77.3 keV.", "The line was fitted to shifts from −1.47 to +2.45 mm/s, so one outside that range may be further off.", "The values leave out spin–orbit coupling."], "values": {"sites": {"Au": {"isomer_shift_mm_per_s": null, "quadrupole_splitting_mm_per_s": 0}}}, "structure": {"cell": {"a": 6.553}, "sites": [["Sc", "4a", 0, 0, 0], ["Mg", "4b", 0.5, 0.5, 0.5], ["Pd", "4c", 0.25, 0.25, 0.25], ["Au", "4d", 0.75, 0.75, 0.75]], "relaxed_in": "r²SCAN", "starting_structure": "a calculated one from the Open Quantum Materials Database"}, "ground_state": {"method": "r²SCAN", "program": "dft", "energy_above_hull_meV_per_atom": 5, "magnetic_order": "none"}, "notes_on_the_results": {"notes": ["At Au the isomer shift comes out as +5.61 mm/s.", "By Löwdin's projections, Au's d orbitals hold 9.67 electrons. These counts move charge from anions to cations, so they compare only between sites with like neighbours, and to about 0.03 electron.", "The isomer shift is against a source in Pt, from the density at the nucleus by a straight line that is fitted to the measured shifts of 12 sites. It misses those by nearly a fifth of their range, so the shift isn't given as a value."]}, "run_times": {"this_property": ["r²SCAN single point with electric field gradients, 2 runs (4 atoms, 800 eV cutoff): 34 s (18×18×18 k-mesh) and 65 s (24×24×24 k-mesh) on 4 vCPUs (AMD EPYC).", "r²SCAN single point (4 atoms, 14×14×14 k-mesh): 13 s on 4 vCPUs (AMD EPYC).", "Together these used 7.5 vCPU-minutes."]}}